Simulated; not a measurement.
{"formula": "La3Ag2In4", "space_group": "C2/m", "property": "electric field gradients and quadrupole couplings", "method": {"name": "r²SCAN", "program": "dft", "known_error": "In our tests on 74 crystals, none a known magnet or with a U, 83 quadrupole couplings lay typically 10% from the measured ones, but small ones can be far off, and in four salts with nearly degenerate d orbitals Fe's Mössbauer splittings were mostly 1.6 to 3 times too large."}, "notes": ["The gradients are for atoms at rest. Vzz is the tensor's principal value of largest size. A coupling is the size of eQVzz/h, for the isotope's tabulated quadrupole moment Q (Stone, IAEA, INDC(NDS)-0833, 2021). A site's number counts its element's sites in the structure's order.", "Spin–orbit coupling is left out, which can move the gradients at and beside In. In our tests it moved some heavy elements' by next to nothing, and Bi's in Bi₂Se₃ by over half.", "The gradients are those of the magnetic state, whose order, uneven filling of the orbitals or slight distortion can give a site a gradient or an asymmetry that the structure's symmetry forbids. Where it makes a site's atoms differ, the largest is given. An NQR line leaves out the hyperfine field of that order, which would split it."], "caution": "Some of these results are doubtful; see the notes after them.", "structure": {"cell": {"a": 11.604, "b": 4.928, "c": 9.397, "beta": 114.39}, "sites": [["La", "2a", 0, 0, 0], ["La", "4i", 0.3257, 0, 0.3481], ["Ag", "4i", 0.4002, 0, 0.7304], ["In", "4i", 0.0298, 0, 0.3626], ["In", "4i", 0.2585, 0, 0.917]], "relaxed_in": "r²SCAN", "starting_structure": "a calculated one from the Alexandria database"}, "values": {"sites": {"La1": {"Vzz_1e21_V_per_m2": 3.31, "asymmetry": 0.97, "isotope": "139La", "quadrupole_coupling_size_MHz": 16.5, "highest_NQR_line_MHz": 3.17}, "La2": {"Vzz_1e21_V_per_m2": 3.52, "asymmetry": 0.97, "isotope": "139La", "quadrupole_coupling_size_MHz": 17.5, "highest_NQR_line_MHz": 3.38}, "Ag": {"Vzz_1e21_V_per_m2": 14.9, "asymmetry": 0.09}, "In1": {"Vzz_1e21_V_per_m2": 8.91, "asymmetry": 0.68, "Vzz_axis": "at 89° to its shortest bond (to Ag)", "isotope": "115In", "quadrupole_coupling_size_MHz": 166, "highest_NQR_line_MHz": 26.7}, "In2": {"Vzz_1e21_V_per_m2": 7.79, "asymmetry": 0.76, "Vzz_axis": "at 90° to its shortest bond (to Ag)", "isotope": "115In", "quadrupole_coupling_size_MHz": 145, "highest_NQR_line_MHz": 23.0}}}, "ground_state": {"method": "r²SCAN", "program": "dft", "energy_above_hull_meV_per_atom": 6, "magnetic_order": "ferromagnetic"}, "notes_on_the_results": {"notes": ["By Löwdin's projections, In1's p orbital along the axis of Vzz holds 0.74 electrons, and the two across it 0.87 each on average; In2's p orbital along the axis of Vzz holds 0.70 electrons, and the two across it 0.80 each on average. These counts move charge from anions to cations, so they compare only between sites with like neighbours, and to about 0.03 electron. In our tests an imbalance of under 0.2 electron followed the gradient poorly.", "At La1, La2 and Ag, a coarser mesh of k-points may change the gradient by up to a quarter, or by 0.04 × 10²¹ V/m² where it is small.", "Where the asymmetry is near 1, Vzz's sign and axis say little.", "The remaining notes are on the crystal's structure and ground state.", "DFT often gives a metal weak moments that the real one lacks, so this one's may not be real."]}, "run_times": {"this_property": ["r²SCAN single point with electric field gradients, 2 runs (9 atoms, spin-polarised): 91 s (810 k-points) and 2.9 min (1,728 k-points) on 16 vCPUs (AMD EPYC).", "r²SCAN single point (9 atoms, 400 k-points, spin-polarised): 53 s on 16 vCPUs (AMD EPYC).", "Together these used 85 vCPU-minutes."]}}